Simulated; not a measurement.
{"property": "core-level binding energies and their shifts (XPS)", "surface": "hydroxylated monoclinic HfO₂(001), with 7.6 bridging OH per nm²", "species": "PH3 (phosphine), adsorbed whole. Its P is bonded to 1 Hf of the surface.", "structure_from": "r²SCAN+rVV10 in our DFT code relaxed it, after a search with a learned potential. It's the lowest structure found in which the adsorbate stays whole, and its reactions, which may lead lower, weren't searched for. In that functional it lies at -0.56 eV from the clean slab and the free adsorbate.", "series": ["Core levels after adsorption of the hydrides of Si, P, S and Cl on hydroxylated monoclinic HfO₂(001), with 7.6 bridging OH per nm², changing the element", "Core levels after adsorption of the hydrides of group 15 on hydroxylated monoclinic HfO₂(001), with 7.6 bridging OH per nm², changing the element", "Core levels after adsorption of PH3 on hydroxylated HfO₂, changing its form and face", "Core levels after adsorption of PH3 on monoclinic HfO₂(001), changing how the surface is ended"], "slab": "The slab was cut from the bulk crystal, with 4 trilayers, of which the lowest is held. Water was split on it, at places that were sought with the learned potential PET-MAD and ranked in r²SCAN+rVV10. Its back has the same ending, which is held too. Here its cell has 19 H, 72 O, 32 Hf and P in all, on 1.06 nm², which makes 0.95 of the added species per nm².", "definition": "A binding energy is the energy that takes one electron out of that atom's core shell, with the other electrons relaxed and the nuclei held, as in the main line of an X-ray photoelectron spectrum (XPS). It counts from the clean face's vacuum level, with the substrate's own lines held where they are on the clean face, as spectra are aligned in practice. A measured spectrum counts from the sample's Fermi level, and so lies several eV lower, so it's the distances between the lines here, the substrate's included, that compare with one. A shift is this line less the other, so that a positive one is a higher binding energy. Its initial-state part is the change in the depth of the shell's Kohn–Sham level without a hole, and its final-state part is the rest, which is negative where the hole is better screened. Satellites, multiplets and vibrations are left out.", "method": "Plane-wave PAW DFT in VASP 6.6.1, in r²SCAN, HSE06 and PBEsol, all on that one structure, with a cutoff of 450 eV, real-space projectors, Gaussian smearing of 0.05 eV, the Γ point, and the Coulomb kernel cut off across the vacuum. The PAW files are H, O, Hf_sv_GW and P_GW. Each energy is the difference of two self-consistent total energies, with and without the hole (ΔSCF). The hole is spherical and has no spin, and the rest of the core is frozen. The runs have no spin. The electron leaves the slab. Our own classical correction turns the thin slab, with a hole in every cell, into a thick solid with one hole. It treats the hole as a charge in a layered dielectric (after Komsa and Pasquarello, Phys. Rev. Lett. 110, 095505, 2013), whose permittivity is the slab's own answer to a field in r²SCAN. With a hole the bands' fillings are held, with few or no empty bands, so VASP's warnings of too few bands and of their order are expected. The energy is minimised until a step gains under 3 meV, or for at most 16 steps (twice, if those still gain over 30), in PBEsol from the ground state's orbitals, and then in each other functional from the last one's. That aims at the state which grows out of the ground state, though where the hole pulls an empty level down, electrons can drift into it. Charges are Bader's, from critic2, and count the hole's own. They're only a rough guide to a shift, since a hole makes its atom's basin swell, and the border between two atoms of one element moves easily. So a species' gain of Bader electrons overstates what the hole draws from the slab, most of all where its atom is bonded to the surface. A bond here is a distance within about 0.4 Å of the sum of two covalent radii.", "scale": "The calculation gives only differences, so each functional is made to match one measured line of each element, which no shift depends on: P 2p3/2 at 137.04 eV in PH3 gas (our estimate from the 136.87 eV of Perry et al., 1974, on a later calibration); Hf 4f7/2 at 14.2 eV from the Fermi level in hafnium (as given by the X-Ray Data Booklet), with HSE06 made to match r²SCAN on HfCl4 gas instead; O 1s at 539.9 eV in H2O gas (as given by Ozaki et al., 2016). ", "known_errors": "Our lab check was on OH, water and small molecules on oxides, half of them on TiO₂. r²SCAN missed 14 measured shifts between two lines of one element in one sample by 0.30 eV on average, or 11% of their mean size (HSE06 by 0.31 eV and PBEsol by 0.29 eV), and by 1.1 at most, and had the right sign in 14 of the 14 of 0.2 eV or more. It missed 4 distances between lines of unlike elements by 0.34 eV on average, or 0.16% (HSE06 by 0.26 eV and PBEsol by 0.53 eV), and by 0.5 at most. That met our own marks. It had no case like this one, with such a species on this sort of substrate, so these values' errors may be larger. A transition metal's own line in a compound is less sure: r²SCAN missed 6 measured shifts of Ti, Cr, Fe and Co between gases by 0.45 eV on average, or 18% (HSE06 by 0.30 eV). The scale of Hf is set in a metallic crystal, and carries over to other materials less well. On such scales r²SCAN's binding energies of gases were off from measurements by -0.1 to +0.1 eV for Sn, -1.2 to -0.3 eV for Ti, -1.1 to -0.3 eV for Cr, +0.3 to +0.4 eV for Fe and +0.2 to +0.9 eV for Co (at most 0.3%), and no other element was tested. A distance between such a line and another element's has that error too, and shifts between like compounds should be surer. On the molecules by which we chose the PAW files, r²SCAN's shifts differed on average from those of all-electron PySCF, whose whole core relaxes, by 0.25 eV for P (7%; 6 molecules; 0.10 eV in the final-state part alone), 0.04 eV for Hf (2%; 3 molecules; 0.25 eV in the final-state part alone) and 0.03 eV for O (2%; 8 molecules; 0.05 eV in the final-state part alone). In tests on a few insulators and semiconductors, a line moved by 0.03 eV on average and 0.16 at most with the holes twice as far apart, at the same coverage (21 holes, in PBEsol); by 0.03 eV on average and 0.10 at most with a thicker slab (9 holes, in PBEsol); by 0.01 eV on average and 0.08 at most with a finer k-mesh (15 holes, in PBEsol); by 0.03 eV on average and 0.13 at most with a cutoff of 600 eV and exact projectors (9 holes, in r²SCAN). Between our thin slabs of one compound, the distance of the substrate's own lines from each other varies by up to about 0.4 eV (0.7 in SrTiO₃). No shift of a surface species from a free molecule was checked against measurements, and such a one also has the error of the face's vacuum level. The lines are for this coverage, and include the field of the species in the other cells. In three PBEsol tests outside metals, a quarter of the coverage moved a line by 0.14 to 0.37 eV, or 14 to 27% of the species' change to the vacuum level. A line also depends on its structure: bonds 0.02 Å shorter moved one molecule's Hf 4f by 0.22 eV.", "substrate": {"about": "Its own lines are of a hole on one atom near the clean slab's middle, which is only 5 Å under its outermost atoms, moved by their initial-state shifts to the mean of that element's atoms there.", "binding_energy_eV": {"Hf 4f7/2": {"r²SCAN": 21.39, "HSE06": 21.39, "PBEsol": 21.0}, "O 1s": {"r²SCAN": 535.3, "HSE06": 535.31, "PBEsol": 535.4}}, "standard_deviation_of_those_atoms'_levels_in_r²SCAN_eV": {"Hf": 0.03, "O": 0.16}, "electronic_permittivity_in_the_slab's_middle_in_r²SCAN": 4.3, "change_of_the_vacuum_level_from_the_clean_face's_in_r²SCAN_eV": -0.45}, "lines": [{"line": "P 2p3/2", "atom": "P1", "which_is": "P in PH3, bonded to 3 H, and to Hf of the surface", "atoms_like_it_with_itself": 1, "bond_lengths_ang": {"H": [1.41, 1.41, 1.42], "surface Hf": [2.96]}, "height_over_the_clean_face's_outermost_heavy_atom_ang": 1.6, "binding_energy_eV": {"r²SCAN": 136.57, "HSE06": 136.64, "PBEsol": 136.49}, "shifts": [{"from": "free PH3's P bonded to 3 H", "eV": {"r²SCAN": -0.47, "HSE06": -0.4, "PBEsol": -0.55}, "initial-state_part_in_r²SCAN_eV": 1.09, "final-state_part_in_r²SCAN_eV": -1.56}], "in_r²SCAN": {"bader_charge_without_and_with_the_hole_e": [1.46, 0.32], "species'_gain_of_bader_electrons_with_the_hole": 0.18, "correction_for_the_hole's_images_already_included_eV": 3.44}}, {"line": "Hf 4f7/2", "atom": "Hf2", "which_is": "surface Hf bonded to 6 O, and to P of the species", "atoms_like_it_with_itself": 1, "bond_lengths_ang": {"O": [1.98, 2.06, 2.1, 2.14, 2.17, 2.23], "species P": [2.96]}, "height_over_the_clean_face's_outermost_heavy_atom_ang": -1.1, "binding_energy_eV": {"r²SCAN": 21.36, "HSE06": 21.35, "PBEsol": 20.99}, "shifts": [{"from": "the substrate's own line", "eV": {"r²SCAN": -0.03, "HSE06": -0.04, "PBEsol": -0.02}, "initial-state_part_in_r²SCAN_eV": -0.18, "final-state_part_in_r²SCAN_eV": 0.15}], "in_r²SCAN": {"bader_charge_without_and_with_the_hole_e": [2.6, 2.72], "correction_for_the_hole's_images_already_included_eV": 2.99}}], "agreement_of_the_functionals": {"shifts_whose_sign_they_agree_on": 1, "shifts_whose_sign_they_disagree_on": 0, "other_shifts_within_0.1_eV_of_zero_in_one_or_more": 1, "their_mean_span": "0.08 eV, or 34% of the shifts' mean size"}, "clean_face's_top_atoms'_binding_energies_in_r²SCAN_eV": ["Hf bonded to 6 O, 1.2 Å deep: 21.38", "Hf bonded to 7 O, 1.5 Å deep: 21.54"], "structure": {"about": "In Å, with z along the outward normal. The atoms with lines are numbered, and the rest of the species and the slab's nearest atoms follow.", "cell_ang": [[10.179, 0.0, 0.0], [0.0, 10.368, 0.0], [0.0, 0.0, 24.0]], "atoms": ["P1 0.00 0.00 0.00", "Hf2 -0.91 -0.76 -2.71", "H 0.22 1.35 0.38", "H -0.99 -0.29 0.97", "H 1.12 -0.53 0.69", "O -2.39 0.26 -1.87", "O 0.32 0.77 -3.31", "O -1.46 -2.23 -4.11", "O -1.75 -2.35 -1.54", "O 0.94 -1.84 -2.36", "O -1.95 0.28 -4.39", "H -1.12 2.19 -1.22", "H 1.54 -1.23 -1.88", "H -1.21 -3.04 -1.13", "H -3.57 -1.12 -1.87", "O -1.73 2.82 -1.60", "O 2.80 0.27 -1.86", "Hf -3.01 1.76 -3.05", "Hf -2.98 -3.42 -3.03", "O 0.91 3.38 -2.23", "Hf -0.38 1.39 -5.31", "O -4.19 -1.78 -2.26", "Hf -2.59 -1.24 -5.74"]}, "run_times": ["the ground state of a slab in VASP, in PBEsol and then r²SCAN and then HSE06, with its answer to a field (124 atoms): 1,811 s on 16 vCPUs (Intel Xeon).", "a core hole of a slab in VASP, in PBEsol and then r²SCAN and then HSE06, 2 runs (124 atoms): 1,128 to 1,260 s each on 16 vCPUs (Intel Xeon)."]}